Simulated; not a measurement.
{"formula": "Ca2Cu3AuGe4", "space_group": "P-4m2", "property": "orbital make-up of the electronic states", "method": {"name": "r²SCAN, with Löwdin's projections of the states", "program": "our DFT code", "known_error": "In our tests on 61 crystals, our DFT code and VASP agreed within 0.05 eV on a centre and 1 point on a share nine times in ten, but another choice of orbitals often changes a share by 10 to 60% of itself, and typically moves a centre by 0.1 eV, or by 0.3 for an early metal's d and 0.7 for a metal's p."}, "notes": ["Our DFT code projects the states on free atoms' orbitals, made orthogonal by Löwdin's method, and our own script averages over energy, so counts and shares are approximate.", "A shell's centre is the mean energy of the middle 80% of its filled states, over all its element's atoms, and its marks are the means around their 10% and 90% points. Its count includes its share of the bonds, so a formally empty shell has one too.", "Energies are from the Fermi level, and states are counted down to −12 eV, or −17 for Ge 4s and Ge 4p. A shell may have gaps between its marks, so its centre is a mean and needn't be a level. Weight in a distant band can pull a mark far out, and the centre too.", "Densities of states are of both spins, and are converged to about 5%, except beside narrow peaks and in dips. Those at the Fermi level are averaged over about 0.1 eV, so beside a steep edge they take in its tail.", "The rest of the states lies in shells that aren't named, such as most elements' outer s, or in no orbital, as between the atoms. Most metals' empty p shells aren't projected on, so their neighbours' counts and shares take in part of that weight.", "The empty d shell of Ca is projected on for the shares, and not for the counts.", "The d shell of Ca is wide enough to take in part of the neighbours' states, so its weight at the Fermi level can be too high.", "These states are calculated without spin–orbit coupling, which would split Au 5d."], "structure": {"cell": {"a": 4.171, "c": 10.333}, "sites": [["Ca", "2g", 0, 0.5, 0.2509], ["Cu", "1a", 0, 0, 0], ["Cu", "2g", 0, 0.5, 0.6285], ["Au", "1b", 0.5, 0.5, 0], ["Ge", "1c", 0.5, 0.5, 0.5], ["Ge", "1d", 0, 0, 0.5], ["Ge", "2g", 0, 0.5, 0.8577]], "relaxed_in": "r²SCAN", "starting_structure": "a calculated one from the Alexandria database"}, "values": {"filled_shells": {"Cu 3d": {"electrons_per_atom": 9.7, "centre_eV": -3.43, "lower_mark_eV": -4.4, "upper_mark_eV": -2.3}, "Au 5d": {"electrons_per_atom": 9.6, "centre_eV": -5.31, "lower_mark_eV": -6.4, "upper_mark_eV": -3.2}, "Ge 4s": {"electrons_per_atom": 1.6, "centre_eV": -8.62, "lower_mark_eV": -10.9, "upper_mark_eV": -2.6}, "Ge 4p": {"electrons_per_atom": 3.4, "centre_eV": -3.13, "lower_mark_eV": -6.5, "upper_mark_eV": -0.6}}, "states_at_the_fermi_level_per_eV_per_atom": 0.35, "mean_states_per_eV_per_atom_in_ranges_from_the_fermi_level": {"−1.5 to 0 eV": 0.44, "−0.3 to 0 eV": 0.39, "0 to 0.3 eV": 0.34, "0 to 1.5 eV": 0.27}, "shares_at_the_fermi_level_percent": {"Ge 4p": 53, "Ca 3d": 15, "Cu 3d": 11, "Ge 4s": 7, "Au 5d": 4, "the rest": 10}, "states_at_the_fermi_level_per_eV_per_atom_of_its_element": {"Ca 3d": 0.26, "Cu 3d": 0.13, "Au 5d": 0.16, "Ge 4s": 0.058, "Ge 4p": 0.46}}, "ground_state": {"method": "r²SCAN", "program": "our DFT code", "energy_above_hull_meV_per_atom": 59, "magnetic_order": "none"}, "notes_on_the_results": {"notes": ["Within 1.5 eV of the Fermi level the density of states, per eV and atom and averaged over about 0.1 eV, is highest (0.53) at the lower end of that range. Within 1.5 eV of the Fermi level it is lowest (0.13) at +1.15 eV."]}, "run_times": {"this_property": ["Our DFT code, r²SCAN single point with density of states, 2 runs (10 atoms, 324 k-points, 1,792-point k-mesh for the density of states): 30 to 37 s each on 16 vCPUs (AMD EPYC).", "Of these, the runs added for the analysis of the shells (methods run: r²SCAN) used 9.9 vCPU-minutes.", "Of these, the runs added for the analysis of the Fermi level (methods run: r²SCAN) used 8.0 vCPU-minutes.", "A calculation may also rest on runs that weren't added for it."]}}